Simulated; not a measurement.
{"film": "amorphous In–Ga–Zn oxide (In:Ga:Zn = 1:3:6)", "defect": "an oxygen vacancy", "series": "Oxygen vacancies in amorphous In–Ga–Zn oxide (In:Ga:Zn = 1:3:6), from site to site", "method": "Plane-wave PAW DFT in our DFT code, at the one k-point (¼, ¼, ¼) and at the film's own fixed lattice. r²SCAN found the structures, with the middle of a smooth cutoff at 330 eV in the searches and then at 540 eV. HSE06, DD-PBE0 and HISS are single points at those structures, at 510 eV. DD-PBE0 has 1/ε∞ = 0.288 of exact exchange, by the film's calculated ε∞, and HISS is a double range-separated hybrid. An even number of electrons was relaxed without spin, and then tested for a lower magnetic state in r²SCAN, but in the hybrids only at saddles with a narrow gap. \"HSE06, relaxed\" is no single point, but has each structure converged again in HSE06. At each charge DFT relaxed starting structures about the site, and for a full shell that stayed there a learned potential proposed more. The lowest form at the site was taken, which needn't be the lowest in the cell. Where hops were searched, it then settled, step by step, into any lower minimum that it reaches with its electrons kept, either over less than 0.2 eV or, if that minimum is no hop away, by a way no higher than its lowest hop. Values are for the settled form unless they say otherwise. A vacancy lies at that O site of the perfect film which is left over when all O are matched to those by the least movement, so it can move while trapped electrons stay on some of the same metals. An ionised one often settles at another site, and its main level then includes that move. Annealing, which wasn't done, would let an ionised one find lower sites and the glass close up further about it, and so raise its levels. A formation energy has the Fermi level at the conduction edge, counts O from ½O₂ and H from ½H₂ at rest, and has Kumagai and Oba's correction for a charge's images. A level (q/q′) is the Fermi level at which those charges tie. Levels are counted from the same method's conduction edge in the perfect cell, with its atoms at rest, so a negative one is in the gap and a positive one in the band. That edge is at Γ, from a 2×2×2 mesh. Electrons that spread over more than a quarter of the atoms are the band's, and give no value. Atoms' shares and charges, lengths and harmonic wavenumbers are r²SCAN's. A free energy adds the ideal gas and three modes for each atom that comes or goes, and no other change in the film's vibrations or edges. To see whether the glass itself had relaxed, each full shell's form was undone, with any missing O put back in the best of up to 25 holes. A form one hop away wasn't, and may include such a gain. It's the end of one of the lowest few hops, and others may end lower. In, Ga and Zn count as bonded to O within 2.65, 2.35 and 2.5 Å, and to H within 2.45, 2.2 and 2.25. A bond to O is broken or made if it passes that by 0.15 Å on both sides. Coordinates are in Å from the O, the vacant site, the H or the middle of two H.", "film's_making": "The film is modelled by 8 cubic, periodic and stoichiometric cells of 154 atoms, with no surface and no hydrogen of their own. A learned potential cooled each from a melt, at 10 K/ps from 1,900 to 700 K, at no pressure. r²SCAN relaxed the cells to zero pressure, though a cube keeps a shear stress of about 1 GPa, and aged them: it put a vacancy (neutral, and +2) or a proton at each O, or a hydride beside each metal atom, relaxed, undid that and relaxed again, and kept any form that was over 0.04 eV lower with no O–O or metal–metal bond. A wider search can still find lower ones. A sputtered or ALD film isn't made so, and its structure may differ.", "known_errors": "At 34 sites r²SCAN's search was repeated with twice the effort and another seed. Of their 60 forms, 49 kept their energy within 0.05 eV. Seven came out lower, by up to 0.4 eV (about 30% of r²SCAN's gap), and four higher, by up to 0.75. Forms in five compositions were relaxed again in cells eight times as large, in r²SCAN at the lower cutoff and with no new search. Some bare vacancies then gave their electrons to the band, and fell by 0.4 to 1.5 eV (30% of r²SCAN's gap or more), so the small cell can hold forms that a film wouldn't. They were all three neutral ones whose filled level lay within 0.3 eV of the conduction edge, three of 13 from there to 0.7, and seven of nine at +1 within 0.6, but none of 13 deeper forms. With electrons kept at the defect, 39 levels moved by 0.05 eV (root mean square; 4% of that gap), and 81 formation energies by 0.06, but 20 others, in which more than five atoms move over 0.5 Å, by 0.18 (15%). At the same structures, 16 r²SCAN levels differed in VASP by 0.04 eV, and 40 formation energies by 0.07 (root mean squares; 3 and 5% of the gap). From each method's conduction edge, 29 levels lay on average 0.57 eV higher in r²SCAN than in the RPA with G₀W₀'s edge, and 0.40 higher in HSE06 (19 and 14% of G₀W₀'s gap). DD-PBE0's and HISS's differed from the RPA's by 2 and 5% of it (root mean squares), though their gaps are 17% wider. Where the ionised vacancy barely stays at its site, how far it settles depends on the search. ", "lab_check": "We found no measured thermodynamic level or formation energy of this defect in an amorphous film, so those and their trends with composition are unchecked. In crystalline ZnO, each method makes the vacancy deep, with no stable +1 charge, as is observed. Its filled level's depth there was 32% (1.0 eV) less than its absorption peak's energy in HSE06, which misses our bar of 0.8 eV, and 9 to 11% less in DD-PBE0 and HISS. With no bar set, 53 neutral vacancies' filled levels in amorphous InGaZnO₄ were compared with the mean optical depths of states in two sorts of transistor, which were put down to vacancies only by comparison with DFT. On average HSE06's were 17 and 31% too shallow, DD-PBE0's 36 and 13% too deep, and HISS's within 15%. HSE06's gap of amorphous InGaZnO₄ is 21% under measured ones, and DD-PBE0's and HISS's are 8 to 9% over.", "cell": {"atoms": "In7 Ga21 Zn42 O84", "side_Å": 12.59, "film's_density_g/cm³": 5.44}, "site": "cell 7, site 91 (Zn4), an O that was chosen at random, apart from its cell's others", "that_O_in_the_perfect_film": {"its_metals_(and_how_many_O_each_has)": "Zn at 1.93 Å (4 O), Zn at 1.98 Å (4 O), Zn at 2.00 Å (4 O), Zn at 2.11 Å (4 O)", "Bader_charge_e": -1.26, "electron's_potential_energy_over_the_mean_at_O_eV": -0.01, "atoms_within_3.5_Å_xyz": "O 0.00 0.00 0.00; Zn 0.58 1.18 -1.42; Zn 1.06 0.62 1.55; Zn -1.97 0.28 0.21; Zn 0.69 -1.63 -1.15; O 2.47 -0.91 -1.31; O 2.34 -0.73 1.87; O -0.73 -1.94 -2.42; O -2.81 -0.75 -1.34; O -0.33 0.83 -3.10; O -0.37 2.94 -1.28; O -2.55 -0.53 1.90; O -2.54 2.14 0.21; O 0.16 1.01 3.25; Ga -1.75 -0.39 -3.00"}, "cell's_gap_eV": {"r²SCAN": 1.67, "HSE06": 2.87, "DD-PBE0": 3.94, "HISS": 3.77, "HSE06, relaxed": 2.91}, "calculated_static_permittivity_in_the_correction": 11.7, "charges": [{"charge": "+2", "starting_structures": "28, of which 4 went to another place or bonding", "film's_change": {"furthest_move": "Zn by 0.87 Å", "move_over_0.5_Å": "3 Zn", "bonds_made": "2 Zn–O"}, "atoms_within_3.5_Å_xyz": "Zn 0.93 1.04 -1.59; Zn 1.48 0.86 1.99; O 1.98 -0.87 1.68; O 2.26 -0.72 -1.38; Zn 0.90 -1.99 -1.69; Zn -2.83 0.35 0.26; O -0.20 2.70 -1.17; O -0.27 0.67 -3.00; O -2.85 -0.80 -1.34; O -0.81 -2.07 -2.42; O -2.63 -0.54 1.93; O -2.57 2.24 0.18; O 0.16 1.07 3.32; Ga -1.77 -0.46 -2.98; Zn 3.23 -1.31 0.32", "formation_energy_eV": {"r²SCAN": 4.34, "HSE06": 4.76, "DD-PBE0": 5.71, "HISS": 5.81, "HSE06, relaxed": 4.79}, "of_which_the_images'_correction_in_r²SCAN_eV": 0.53, "a_lower_form_one_hop_away": {"hop": "the vacancy moves", "barrier_in_r²SCAN_eV": 0.7, "formation_energy_eV": {"r²SCAN": 2.8, "HSE06": 3.11, "DD-PBE0": 4.06, "HISS": 4.03, "HSE06, relaxed": 3.15}}}, {"charge": "+1", "starting_structures": "3", "trapped_electrons": {"of_the_highest_filled_level": "Zn with 3 O has 25% (and gains 0.33 e), Zn with 3 O has 21% (and gains 0.27 e)", "closest_of_those_metals": "Zn–Zn at 2.84 Å, against 3.06 in the perfect film"}, "film's_change": {"furthest_move": "Zn by 0.80 Å", "move_over_0.5_Å": "2 Zn", "bonds_made": "1 Zn–O"}, "trapped_electrons'_Kohn–Sham_level_eV": {"r²SCAN": -0.84, "HSE06": -1.45, "DD-PBE0": -2.41, "HISS": -1.99, "HSE06, relaxed": -1.44}, "formation_energy_eV": {"r²SCAN": 4.21, "HSE06": 4.36, "DD-PBE0": 4.86, "HISS": 5.05, "HSE06, relaxed": 4.37}, "of_which_the_images'_correction_in_r²SCAN_eV": 0.14}, {"charge": "0", "starting_structures": "30", "trapped_electrons": {"of_the_highest_filled_level": "Zn with 3 O has 17% (and gains 0.52 e), Zn with 3 O has 16% (and gains 0.43 e), Zn with 3 O has 11% (and gains 0.27 e)", "closest_of_those_metals": "Zn–Zn at 2.57 Å, against 3.06 in the perfect film"}, "film's_change": {"furthest_move": "Zn by 0.61 Å", "move_over_0.5_Å": "1 Zn"}, "atoms_within_3.5_Å_xyz": "Zn 0.41 1.14 -1.09; Zn 0.91 0.70 1.38; Zn -1.82 0.38 0.25; Zn 0.90 -1.83 -1.69; O 2.11 -0.75 1.76; O -0.24 0.71 -2.90; O 2.52 -0.98 -1.36; O -2.75 -0.72 -1.28; O -2.49 -0.54 1.87; O -0.42 2.95 -1.27; O -0.79 -2.04 -2.43; O -2.55 2.18 0.23; O 0.19 1.01 3.25; Ga -1.73 -0.40 -2.97", "trapped_electrons'_Kohn–Sham_level_eV": {"r²SCAN": -1.08, "HSE06": -1.79, "DD-PBE0": -2.75, "HISS": -2.31, "HSE06, relaxed": -1.74}, "formation_energy_eV": {"r²SCAN": 3.73, "HSE06": 3.6, "DD-PBE0": 3.68, "HISS": 4.02, "HSE06, relaxed": 3.6}, "a_lower_form_one_hop_away": {"hop": "the vacancy moves", "barrier_in_r²SCAN_eV": 1.63, "formation_energy_eV": {"r²SCAN": 3.16, "HSE06": 2.99, "DD-PBE0": 3.08, "HISS": 3.45, "HSE06, relaxed": 2.99}}}], "level_(+2/0)_from_the_conduction_edge_eV": {"r²SCAN": -0.31, "HSE06": -0.58, "DD-PBE0": -1.01, "HISS": -0.9, "HSE06, relaxed": -0.6}, "that_level_with_the_lower_forms_one_hop_away_eV": {"r²SCAN": 0.18, "HSE06": -0.06, "DD-PBE0": -0.49, "HISS": -0.29, "HSE06, relaxed": -0.08}, "stable_charge_at_the_conduction_edge,_before_any_hop": {"r²SCAN": "0", "HSE06": "0", "DD-PBE0": "0", "HISS": "0", "HSE06, relaxed": "0"}, "those_methods_agree_on_it": true, "levels_with_every_charge_at_the_chosen_site_eV": {"(+2/+1)": {"r²SCAN": -0.13, "HSE06": -0.4, "DD-PBE0": -0.85, "HISS": -0.76, "HSE06, relaxed": -0.42}, "(+1/0)": {"r²SCAN": -0.48, "HSE06": -0.76, "DD-PBE0": -1.18, "HISS": -1.03, "HSE06, relaxed": -0.78}}, "correlation_energy_U_there,_the_second_electron's_level_less_the_first's_eV": {"r²SCAN": -0.34, "HSE06": -0.35, "DD-PBE0": -0.33, "HISS": -0.27, "HSE06, relaxed": -0.36}, "notes": ["In r²SCAN, the other charge is the stable one after that hop."], "note_on_the_runs": "A run of rough relaxations has up to four, with the time of all and the steps of the longest.", "run_times": ["rough r²SCAN relaxations of a search, in our DFT code, 21 runs (153 to 154 atoms): 41 to 514 s each on 8 vCPUs (AMD EPYC).", "relaxations with a learned potential, and not DFT, 2 runs (153 atoms): 3 to 4 s each on one shared H100.", "r²SCAN relaxation and single point, in our DFT code, 3 runs (153 atoms): 190 to 245 s each on 8 vCPUs (AMD EPYC).", "single points in HSE06, DD-PBE0, HISS, with the search for lower states, in our DFT code, 4 runs (153 to 154 atoms): 41 to 93 s each on one H200.", "HSE06 relaxation and single point, in our DFT code, 4 runs (153 to 154 atoms): 19 to 46 s each on one H200.", "the molecule O₂ in each method, in our DFT code (2 atoms): 270 s on 8 vCPUs (AMD EPYC).", "r²SCAN force constants by finite differences, in our DFT code (154 atoms): 215 s on 8 vCPUs (AMD EPYC).", "r²SCAN relaxation and single point, in our DFT code (154 atoms): 21 s on one H200.", "single points in r²SCAN, HSE06, DD-PBE0, HISS, with the search for lower states, in our DFT code (154 atoms): 91 s on one H200.", "single points in HSE06, with the search for lower states, in our DFT code (154 atoms): 38 s on one H200."]}